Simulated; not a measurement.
{"material": "amorphous Zr₈₆Sc₁₄ oxide", "family": "amorphous high-κ oxides", "design": {"base": "Zr", "second": "Sc", "second_percent": 14, "third": null, "third_percent": 0, "fourth": null, "fourth_percent": 0, "nitrogen": 0}, "nominal_atomic_percent": {"O": 65.87, "Sc": 4.78, "Zr": 29.35}, "method": "One cell of this glass, which learned potentials quenched from the melt and DFT then relaxed. One cell's values scatter about the glass's. Springs kept the hot anions from pairing. So fast a quench leaves more disorder than a real glass has, and the composition may really crystallise or unmix. VASP then calculated the cells in r²SCAN+rVV10 at one k-point, without spin. A cell counts as relaxed if no force is over 0.15 eV/Å. A learned potential proposes how the ions follow a strain or a field, and directions in which it slides are pinned. That can leave one cell's modulus a fifth too high. The moduli are Voigt's averages, an upper bound. Neighbours are counted within 1.32 times the cation's usual distance to its three nearest anions, and their means are over the cations. The mean bond length averages each kind of bond's median. The formation energy is from the elements' crystals and molecules, whose runs had their own cutoff and k-meshes, with no correction. The electrons' responses are plain r²SCAN's. The spectrum is of independent electrons on a finer mesh, with the empty bands raised by HSE06's shift. Tauc's line is fitted where α is 30,000 to 200,000 per cm, and no gap is given where it ends well below the cells' lowest transitions. The index is at 633 nm, from ε∞ in a finite field, with that spectrum's dispersion.", "check_against_measurements": {"summary": "Against measurements on dense films and bulk glasses of oxides and oxynitrides, this method's mean error, and its root-mean-square error in a change, were: density 1% low and 5% (45 cases); Young's modulus 18% low and 21% (29 cases); index 1% high and 3% (34 cases); dielectric constant κ 3% low and 37% (76 cases); Tauc gap 13% low and 23% (31 cases, and 1 with no value). Over amorphous materials of all sorts, they were 1% high and 2% for 50 bond lengths, and 1% high and 13% for 53 coordination numbers. No formation energy or thermal conductivity was compared.", "properties": {"density": {"bar": "met", "least_change_taken_as_resolved": "12%"}, "Young's modulus": {"bar": "missed, with an error in a change of 21% (23% among films), against a bar of 11% and 64% for predicting no change", "least_change_taken_as_resolved": "26%"}, "refractive index": {"bar": "missed, with an error in a change of 4.1% among films, against a bar of 3.5% and 19% for predicting no change", "least_change_taken_as_resolved": "7%"}, "dielectric constant κ": {"bar": "missed, with an error in a change of 37% (45% among films), against a bar of 15% and 90% for predicting no change", "least_change_taken_as_resolved": "57%"}, "Tauc gap": {"bar": "missed, with an error in a change of 23%, against a bar of 9% and 39% for predicting no change", "least_change_taken_as_resolved": "26%"}, "mean bond length": {"bar": "missed, with an error in a change of 2.7% among films, against a bar of 2% and 22% for predicting no change", "least_change_taken_as_resolved": "4%"}, "mean coordination number": {"bar": "missed, with an error in a change of 13% (15% among films), against a bar of 10% and 69% for predicting no change", "least_change_taken_as_resolved": "17%"}}}, "known_limit": "In the comparison with measurements, five of nine films with much La or Zr had a calculated κ of 1.6 to 1.8 times the measured one, though two of LaLuO₃ had a third too little. So a rise in κ that comes from adding either may not be real.", "atoms_in_the_cell": {"O": 66, "Sc": 4, "Zr": 30}, "density_g_per_cm3": 5.201, "youngs_modulus_gpa": 125.135, "mean_coordination": 6.324, "mean_bond_length_angstrom": 2.125, "formation_energy_ev_per_atom": -3.667, "static_dielectric_constant": 22.233, "refractive_index": 2.156, "tauc_gap_ev": 5.257, "bulk_modulus_gpa": 123.63, "shear_modulus_gpa": 46.997, "electronic_dielectric_constant": 4.491, "hse06_gap_between_levels_at_gamma_ev": 5.126, "failures": [], "structure_from_the_learned_potential": {"cubic_cell_side_angstrom": 10.83, "positions_angstrom": {"O": [[9.182, 3.887, 6.164], [10.087, 1.034, 7.074], [1.147, 0.646, 1.693], [10.437, 7.72, 7.297], [0.241, 9.579, 5.439], [9.927, 3.368, 3.784], [10.794, 9.27, 1.823], [6.402, 6.37, 3.095], [7.292, 3.846, 2.696], [2.531, 0.218, 4.119], [10.45, 0.994, 3.804], [6.065, 1.336, 3.397], [0.644, 5.912, 8.899], [4.911, 9.449, 2.451], [5.636, 8.715, 4.782], [0.993, 2.862, 6.263], [2.298, 8.63, 3.263], [9.995, 3.083, 0.914], [9.568, 0.147, 10.664], [8.08, 9.19, 4.408], [3.832, 5.006, 6.172], [9.004, 5.943, 2.663], [4.377, 0.418, 9.628], [2.916, 2.312, 8.411], [5.966, 9.216, 10.81], [8.145, 8.655, 1.719], [5.698, 2.012, 7.587], [1.822, 3.519, 3.228], [4.786, 4.385, 1.334], [8.274, 9.551, 7.056], [4.981, 0.274, 5.551], [1.177, 6.237, 2.043], [1.206, 5.395, 5.676], [7.714, 7.092, 8.141], [7.324, 3.831, 10.739], [8.494, 2.085, 9.007], [3.39, 5.392, 8.642], [2.54, 8.028, 8.273], [9.13, 5.078, 8.382], [2.943, 8.032, 5.711], [5.474, 9.564, 7.444], [6.036, 4.7, 8.294], [2.367, 10.826, 7.136], [0.256, 10.142, 8.665], [3.775, 2.48, 6.071], [0.172, 3.184, 8.735], [3.304, 5.754, 3.726], [6.412, 6.528, 0.179], [5.045, 7.27, 8.918], [8.573, 6.341, 5.484], [1.482, 1.025, 10.0], [4.103, 1.299, 1.253], [4.743, 3.238, 9.883], [6.711, 4.176, 5.369], [6.8, 1.171, 0.712], [9.273, 5.936, 0.127], [8.554, 8.82, 9.735], [0.228, 7.92, 10.535], [7.665, 1.241, 5.507], [3.336, 6.22, 0.311], [2.585, 9.183, 0.067], [10.605, 7.599, 3.885], [7.135, 10.792, 9.218], [1.966, 3.466, 0.726], [5.793, 6.517, 6.185], [4.648, 3.528, 3.89]], "Sc": [[1.256, 9.078, 7.117], [6.558, 1.961, 9.574], [6.655, 8.363, 3.053], [1.705, 6.973, 4.213]], "Zr": [[9.488, 8.206, 5.512], [2.469, 3.78, 5.082], [4.265, 0.467, 7.582], [7.559, 5.393, 1.268], [5.684, 2.207, 5.122], [5.035, 5.41, 10.172], [9.064, 10.824, 8.553], [4.306, 3.654, 7.761], [0.851, 10.16, 3.492], [7.821, 10.167, 0.474], [4.284, 10.109, 0.596], [9.576, 1.935, 5.366], [6.568, 8.623, 8.894], [9.603, 7.052, 9.14], [0.082, 4.586, 7.246], [9.34, 3.612, 9.983], [3.817, 9.55, 4.235], [0.667, 10.145, 0.073], [2.008, 7.056, 9.88], [7.47, 5.397, 7.057], [0.362, 2.416, 2.3], [5.248, 5.467, 4.463], [3.077, 2.15, 10.553], [2.821, 4.925, 1.857], [6.808, 10.073, 5.747], [5.821, 2.546, 1.907], [1.086, 1.386, 8.01], [4.0, 6.9, 7.206], [10.308, 7.279, 1.768], [8.539, 4.703, 4.159]]}}, "structure_relaxed_by_dft": {"cubic_cell_side_angstrom": 10.824, "positions_angstrom": {"O": [[9.188, 3.89, 6.159], [10.082, 1.036, 7.07], [1.144, 0.647, 1.69], [10.44, 7.693, 7.278], [0.238, 9.569, 5.426], [9.94, 3.374, 3.78], [10.786, 9.267, 1.827], [6.411, 6.365, 3.092], [7.283, 3.84, 2.702], [2.527, 0.243, 4.123], [10.429, 0.996, 3.788], [6.062, 1.322, 3.404], [0.637, 5.899, 8.907], [4.901, 9.454, 2.459], [5.624, 8.699, 4.778], [0.995, 2.859, 6.253], [2.296, 8.635, 3.269], [9.988, 3.074, 0.899], [9.566, 0.145, 10.656], [8.065, 9.186, 4.4], [3.837, 4.999, 6.169], [9.01, 5.921, 2.652], [4.375, 0.424, 9.631], [2.921, 2.307, 8.406], [5.972, 9.208, 10.823], [8.152, 8.624, 1.724], [5.703, 2.008, 7.587], [1.829, 3.527, 3.226], [4.798, 4.394, 1.342], [8.277, 9.538, 7.054], [4.978, 0.266, 5.551], [1.183, 6.245, 2.011], [1.224, 5.395, 5.674], [7.707, 7.09, 8.137], [7.311, 3.833, 10.734], [8.487, 2.086, 9.006], [3.39, 5.381, 8.638], [2.522, 8.009, 8.271], [9.127, 5.083, 8.366], [2.931, 8.031, 5.711], [5.465, 9.554, 7.446], [6.037, 4.7, 8.292], [2.362, 10.818, 7.13], [0.252, 10.134, 8.651], [3.787, 2.466, 6.077], [0.166, 3.187, 8.727], [3.308, 5.759, 3.721], [6.417, 6.54, 0.171], [5.035, 7.262, 8.916], [8.553, 6.34, 5.472], [1.487, 1.023, 9.993], [4.093, 1.302, 1.261], [4.751, 3.229, 9.881], [6.71, 4.175, 5.371], [6.784, 1.159, 0.715], [9.259, 5.934, 0.114], [8.54, 8.815, 9.744], [0.218, 7.932, 10.515], [7.665, 1.24, 5.52], [3.351, 6.219, 0.309], [2.588, 9.177, 0.067], [10.595, 7.571, 3.879], [7.126, 10.783, 9.218], [1.966, 3.469, 0.723], [5.785, 6.518, 6.178], [4.64, 3.519, 3.9]], "Sc": [[1.257, 9.067, 7.106], [6.552, 1.951, 9.568], [6.632, 8.363, 3.041], [1.703, 6.97, 4.213]], "Zr": [[9.477, 8.2, 5.502], [2.48, 3.765, 5.08], [4.256, 0.472, 7.575], [7.545, 5.394, 1.271], [5.696, 2.203, 5.13], [5.043, 5.403, 10.17], [9.057, 0.002, 8.55], [4.31, 3.655, 7.76], [0.853, 10.178, 3.484], [7.832, 10.156, 0.484], [4.29, 10.108, 0.601], [9.58, 1.939, 5.366], [6.56, 8.617, 8.905], [9.592, 7.06, 9.131], [0.092, 4.603, 7.24], [9.331, 3.633, 9.97], [3.808, 9.556, 4.25], [0.669, 10.139, 0.068], [2.004, 7.048, 9.891], [7.466, 5.395, 7.052], [0.364, 2.43, 2.293], [5.246, 5.464, 4.46], [3.076, 2.15, 10.547], [2.82, 4.934, 1.85], [6.805, 10.058, 5.75], [5.812, 2.534, 1.915], [1.083, 1.39, 8.005], [3.993, 6.896, 7.204], [10.29, 7.281, 1.758], [8.537, 4.702, 4.153]]}}, "run_times": ["melt and quench on the learned potential PET-MAD-S 1.6 (with VASP's single points, to correct its pressure), 6 runs (97 to 102 atoms): 3,798 to 9,732 s each on 4 vCPUs (AMD EPYC, Intel Xeon).", "r²SCAN+rVV10 relaxation in VASP, 6 runs (97 to 102 atoms): 397 to 1,967 s each on 16 vCPUs (AMD EPYC).", "r²SCAN response to a field in VASP, 4 runs (97 to 102 atoms): 1,057 to 2,694 s each on 16 vCPUs (AMD EPYC, Intel Xeon).", "r²SCAN+rVV10 force constants in VASP, 4 runs (97 to 102 atoms): 706 to 767 s each on 16 vCPUs (AMD EPYC, Intel Xeon).", "r²SCAN+rVV10 elastic constants in VASP, 6 runs (97 to 102 atoms): 530 to 1,665 s each on 16 vCPUs (AMD EPYC, Intel Xeon).", "HSE06 levels in VASP, 4 runs (97 to 102 atoms): 190 to 307 s each on 16 vCPUs (AMD EPYC, Intel Xeon).", "r²SCAN optical spectrum in VASP, 4 runs (97 to 102 atoms): 626 to 1,267 s each on 16 vCPUs (AMD EPYC, Intel Xeon)."]}